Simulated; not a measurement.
{"material": "amorphous SiO₂/largely crystalline HfO₂ with an oxide layer of 50% Na and 50% Ti", "family": "dipole layers between amorphous silica and largely crystalline hafnia", "design": {"dopant": "Ti", "codopant": "Na", "share": 50}, "added_cations_1e14_per_cm2": {"Na": 3.63, "Ti": 3.63}, "method": "Learned potentials made this structure. NEP89 quenched the two films, and PET-MAD relaxed them, and then, with every mass set to 25 u, melted the middle of the stack at 5000 K, held it at 3200 K for 4.5 ps, cooled it to 1400 K in 9 ps and then to 100 K, and relaxed it. r²SCAN at 500 eV (PAW, Γ point, dipole correction) then relaxed it for up to 12 steps, towards 0.12 eV/Å. Atoms tagged 0 stayed where the potentials put them, and those tagged 2 moved as one body. The undoped stacks' and crystalline oxides' values were calculated beforehand in the DFT code, with the same PAW files. A threshold shift is the vacuum step of a blank, which is the same stack with a layer of HfO₂, less this stack's.", "check_against_measurements": "This method missed its check: for six elements, differences between mean shifts were 0.32 V off, where 0.25 was allowed and predicting no change gives 0.44. That supports a large change's direction, and not its size. The other quantities are unchecked. No measured shift was compared for Na. Measured with Ti alone, in other stacks: about +0.25 V for 1 nm of its oxide (Maeng et al., Applied Physics Letters 96, 082905, 2010).", "limits": "There is no silicon channel, gate metal or fixed charge, and the layer was put at the interface by hand. The potentials have no explicit long-range electrostatics. PET-MAD's energies favour large dipoles more than r²SCAN's do, so it probably exaggerates differences between layers. The slab's free faces can set its gap. The melt's height is fixed by an assumed volume for each oxide, which the added thickness mostly repeats.", "note": "This is one small glass. Its step scatters from glass to glass by 0.6 to 1.2 V, depending on the layer, so only the mean of many is a prediction. A state's shares are as the DFT code divides it among the atoms, and another division would give other shares.", "zero_of_the_shifts": "The blank only adds HfO₂ to HfO₂, which should shift nothing, yet its vacuum step lies 0.26 ± 0.05 V from that of the stack with no layer, for an unknown cause. So the zero of these shifts is unsure by about that much, and those from the blank were mostly more negative than the measured ones.", "threshold_shift_of_all_cells_V": {"mean": -0.97, "standard_error": 0.075, "cells": 127, "mean_from_the_stack_with_no_layer": -0.704}, "r2SCAN": {"vacuum_step_hafnia_less_silica_eV": -0.187, "slab_gap_eV": 3.379, "highest_filled_state_shares": {"O": 0.95, "Si": 0.0, "Hf": 0.05, "Ti": 0.0, "Na": 0.0}, "lowest_empty_state_shares": {"O": 0.23, "Si": 0.0, "Hf": 0.04, "Ti": 0.73, "Na": 0.0}, "threshold_shift_V": -1.372, "largest_force_left_eV_per_angstrom": 0.108, "dopants": {"Na": {"effective_coordination_number": 4.84, "oxygen_bond_angstrom": 2.436, "share_of_its_oxygens_on_Si": 0.48, "share_of_its_oxygens_on_Hf": 0.61}, "Ti": {"effective_coordination_number": 4.88, "oxygen_bond_angstrom": 1.91, "share_of_its_oxygens_on_Si": 0.33, "share_of_its_oxygens_on_Hf": 0.67}}, "Si_O_Si_bridges": 44, "oxygens_on_one_Si": 8, "O_O_bonds": 0}, "structure_from_the_learned_potentials": {"cell_angstrom": [10.5, 10.5, 29.0], "elements": "O O Si O O O O Si Si O O Si O O O Si O O Si Si Si O O Si O O O Si O O Si Si O O O O O Si Si O O O Si Si O O Si O O Si O O O O O O O O O Si O Si Si O O O O Si Si O O Si O Hf O Hf O Hf Hf O O Hf Hf O O O O Hf O O O O O O O Hf O Hf O Hf O Hf O O Hf O O Hf O O O Hf O Hf O O O O O Hf O O O Hf O O O O Hf Hf O Hf Hf Hf O O O Hf O O O O O Hf O Ti O Na O O Ti O Na O O Na O O Na O Ti Ti", "tags": "011101000101001110010010000011001100010010101110111010100001101011110111112211121121222211222112111112122111222222221111121112121221121222211222111111111111111111", "positions_angstrom": [[2.293, 9.936, 7.418], [7.65, 0.644, 10.42], [4.045, 6.548, 11.653], [3.222, 5.219, 11.146], [10.026, 10.475, 7.623], [9.36, 5.936, 12.347], [7.614, 9.796, 6.314], [3.198, 8.731, 6.824], [0.568, 2.601, 8.891], [1.264, 7.729, 16.374], [9.346, 1.275, 5.526], [4.666, 0.165, 14.035], [1.461, 1.271, 8.899], [9.196, 4.045, 5.658], [5.798, 2.516, 11.873], [6.522, 6.122, 10.032], [9.343, 6.453, 14.993], [6.15, 9.936, 8.47], [1.002, 10.329, 8.318], [6.876, 3.671, 12.159], [3.392, 6.002, 7.7], [3.493, 7.612, 7.977], [6.671, 4.131, 13.679], [0.441, 7.893, 6.024], [5.853, 1.203, 6.508], [0.282, 7.858, 7.665], [1.754, 5.787, 7.766], [6.083, 5.442, 6.966], [7.943, 6.873, 10.281], [4.986, 0.389, 10.65], [0.398, 6.431, 8.476], [9.341, 2.633, 6.447], [6.661, 4.748, 10.918], [3.702, 5.467, 15.759], [2.081, 8.043, 5.752], [0.166, 2.857, 7.349], [4.703, 9.292, 6.342], [3.043, 4.101, 9.979], [6.062, 10.117, 6.854], [10.09, 9.16, 5.442], [4.786, 6.388, 13.07], [6.029, 2.026, 8.969], [1.923, 8.289, 12.918], [9.2, 10.286, 6.218], [0.684, 9.531, 9.71], [1.488, 3.783, 9.556], [0.06, 9.709, 11.179], [9.614, 5.577, 7.88], [9.854, 0.629, 11.6], [4.494, 1.71, 11.484], [9.693, 2.435, 9.74], [6.267, 6.156, 8.408], [3.05, 1.372, 18.996], [4.55, 5.86, 6.499], [1.253, 9.632, 12.255], [10.116, 6.56, 5.512], [7.469, 5.895, 6.192], [5.995, 3.833, 6.969], [8.076, 2.392, 7.427], [6.22, 0.565, 9.63], [2.957, 7.737, 11.802], [9.087, 5.544, 6.303], [8.838, 1.698, 10.884], [3.85, 4.76, 8.67], [9.477, 8.522, 11.461], [0.802, 7.192, 13.184], [5.22, 6.927, 10.585], [9.361, 6.928, 11.056], [6.465, 2.39, 7.451], [8.29, 2.831, 11.898], [0.135, 6.585, 10.057], [10.294, 6.071, 13.733], [6.714, 7.703, 17.563], [8.096, 9.107, 18.642], [4.652, 0.511, 21.548], [8.144, 1.773, 23.127], [5.694, 2.183, 18.999], [1.191, 3.984, 18.938], [3.158, 1.574, 16.81], [6.39, 2.924, 23.556], [6.502, 4.57, 19.91], [4.931, 6.648, 17.035], [9.89, 4.359, 22.025], [3.557, 0.227, 15.218], [4.652, 5.761, 21.543], [9.897, 0.483, 23.501], [1.141, 0.516, 21.544], [4.646, 7.021, 23.124], [9.903, 9.913, 19.603], [0.624, 4.834, 17.121], [9.9, 8.174, 23.554], [8.148, 8.489, 21.741], [4.649, 8.488, 21.736], [7.357, 3.026, 16.104], [6.306, 6.145, 15.437], [4.645, 1.773, 23.127], [5.659, 4.682, 17.355], [2.965, 7.353, 19.523], [7.783, 0.314, 17.607], [4.738, 4.011, 19.014], [4.48, 8.108, 15.6], [1.142, 1.774, 23.126], [8.601, 5.678, 17.372], [1.141, 3.24, 21.735], [1.144, 7.024, 23.121], [4.864, 0.289, 17.37], [9.092, 8.372, 16.91], [2.068, 4.409, 15.742], [6.401, 0.483, 23.499], [4.644, 3.235, 21.732], [2.894, 5.731, 23.486], [9.897, 9.611, 22.028], [8.14, 5.767, 21.544], [2.893, 4.354, 22.022], [8.142, 3.24, 21.737], [1.136, 5.764, 21.541], [2.864, 9.431, 19.916], [2.874, 3.561, 17.594], [6.41, 9.649, 19.826], [10.376, 6.84, 17.525], [3.451, 8.051, 17.752], [2.894, 8.171, 23.552], [3.544, 2.675, 10.594], [6.439, 1.239, 16.48], [0.497, 2.126, 18.863], [6.395, 5.731, 23.5], [9.778, 4.438, 19.785], [6.394, 8.173, 23.558], [4.83, 0.455, 19.373], [6.4, 9.606, 22.03], [8.152, 0.516, 21.546], [1.225, 0.315, 19.22], [8.192, 5.562, 19.345], [6.393, 4.358, 22.027], [5.059, 9.26, 13.292], [9.892, 2.925, 23.554], [2.894, 0.482, 23.495], [8.146, 7.021, 23.128], [2.893, 2.923, 23.552], [4.41, 6.131, 18.954], [9.093, 7.335, 19.27], [1.147, 8.491, 21.73], [9.891, 5.732, 23.496], [2.898, 9.607, 22.027], [6.141, 0.632, 14.589], [2.609, 8.878, 16.18], [2.4, 8.822, 14.316], [7.438, 9.828, 12.847], [2.888, 4.265, 19.97], [1.973, 2.464, 15.42], [5.988, 4.07, 15.539], [3.9, 1.125, 12.877], [9.278, 4.126, 15.777], [0.653, 4.805, 14.251], [4.844, 2.631, 15.923], [1.735, 0.91, 13.788], [1.326, 6.539, 18.934], [1.847, 10.371, 17.226], [8.454, 1.796, 19.588], [7.264, 8.291, 14.559], [5.501, 7.667, 14.207], [7.862, 7.275, 15.961]]}, "structure_after_r2SCAN": {"cell_angstrom": [10.5, 10.5, 29.0], "elements": "O O Si O O O O Si Si O O Si O O O Si O O Si Si Si O O Si O O O Si O O Si Si O O O O O Si Si O O O Si Si O O Si O O Si O O O O O O O O O Si O Si Si O O O O Si Si O O Si O Hf O Hf O Hf Hf O O Hf Hf O O O O Hf O O O O O O O Hf O Hf O Hf O Hf O O Hf O O Hf O O O Hf O Hf O O O O O Hf O O O Hf O O O O Hf Hf O Hf Hf Hf O O O Hf O O O O O Hf O Ti O Na O O Ti O Na O O Na O O Na O Ti Ti", "tags": "011101000101001110010010000011001100010010101110111010100001101011110111112211121121222211222112111112122111222222221111121112121221121222211222111111111111111111", "positions_angstrom": [[2.293, 9.936, 7.418], [7.669, 0.632, 10.383], [4.089, 6.571, 11.603], [3.238, 5.24, 11.131], [10.026, 10.475, 7.623], [9.441, 5.938, 12.326], [7.614, 9.796, 6.314], [3.198, 8.731, 6.824], [0.568, 2.601, 8.891], [1.466, 7.82, 16.223], [9.346, 1.275, 5.526], [4.835, 0.173, 13.942], [1.461, 1.271, 8.899], [9.196, 4.045, 5.658], [5.841, 2.525, 11.785], [6.576, 6.124, 10.01], [9.588, 6.481, 14.942], [6.15, 9.936, 8.47], [1.002, 10.329, 8.318], [6.924, 3.672, 12.066], [3.392, 6.002, 7.7], [3.493, 7.612, 7.977], [6.741, 4.197, 13.551], [0.441, 7.893, 6.024], [5.853, 1.203, 6.508], [0.282, 7.858, 7.665], [1.754, 5.787, 7.766], [6.083, 5.442, 6.966], [7.986, 6.885, 10.272], [4.971, 0.399, 10.608], [0.398, 6.431, 8.476], [9.341, 2.633, 6.447], [6.736, 4.704, 10.793], [3.857, 5.56, 15.662], [2.081, 8.043, 5.752], [0.166, 2.857, 7.349], [4.703, 9.292, 6.342], [3.038, 4.113, 9.983], [6.062, 10.117, 6.854], [10.09, 9.16, 5.442], [4.817, 6.416, 13.018], [6.029, 2.026, 8.969], [2.046, 8.328, 12.81], [9.2, 10.286, 6.218], [0.692, 9.52, 9.693], [1.484, 3.785, 9.552], [0.091, 9.71, 11.17], [9.614, 5.577, 7.88], [9.864, 0.618, 11.58], [4.52, 1.728, 11.446], [9.688, 2.42, 9.709], [6.267, 6.156, 8.408], [3.292, 1.449, 18.864], [4.55, 5.86, 6.499], [1.311, 9.67, 12.211], [10.116, 6.56, 5.512], [7.469, 5.895, 6.192], [5.995, 3.833, 6.969], [8.076, 2.392, 7.427], [6.225, 0.563, 9.625], [3.034, 7.796, 11.649], [9.087, 5.544, 6.303], [8.853, 1.677, 10.857], [3.85, 4.76, 8.67], [9.516, 8.526, 11.46], [0.929, 7.223, 13.058], [5.275, 6.912, 10.55], [9.4, 6.938, 11.051], [6.465, 2.39, 7.451], [8.326, 2.811, 11.866], [0.164, 6.59, 10.048], [10.463, 6.082, 13.64], [6.933, 7.75, 17.421], [8.35, 9.176, 18.48], [4.916, 0.594, 21.376], [8.408, 1.855, 22.955], [5.937, 2.234, 18.788], [1.434, 4.061, 18.775], [3.359, 1.626, 16.69], [6.654, 3.006, 23.384], [6.745, 4.629, 19.743], [5.125, 6.707, 16.897], [10.154, 4.441, 21.852], [3.746, 0.225, 15.139], [4.916, 5.843, 21.37], [10.161, 0.565, 23.329], [1.405, 0.599, 21.371], [4.91, 7.103, 22.952], [10.142, 9.986, 19.44], [0.824, 4.874, 16.953], [10.164, 8.256, 23.382], [8.412, 8.571, 21.568], [4.913, 8.57, 21.563], [7.553, 3.081, 15.941], [6.485, 6.195, 15.295], [4.909, 1.856, 22.955], [5.863, 4.745, 17.213], [3.17, 7.406, 19.369], [8.043, 0.376, 17.419], [4.976, 4.076, 18.88], [4.73, 8.202, 15.48], [1.406, 1.856, 22.954], [8.789, 5.722, 17.222], [1.405, 3.323, 21.562], [1.407, 7.106, 22.948], [5.08, 0.33, 17.229], [9.294, 8.434, 16.736], [2.271, 4.439, 15.593], [6.665, 0.565, 23.326], [4.908, 3.317, 21.56], [3.158, 5.814, 23.314], [10.161, 9.693, 21.855], [8.404, 5.849, 21.371], [3.157, 4.436, 21.85], [8.406, 3.322, 21.564], [1.4, 5.846, 21.368], [3.12, 9.497, 19.745], [3.075, 3.612, 17.438], [6.667, 9.722, 19.648], [10.588, 6.881, 17.328], [3.647, 8.102, 17.604], [3.158, 8.253, 23.38], [3.541, 2.688, 10.587], [6.642, 1.302, 16.374], [0.747, 2.195, 18.698], [6.659, 5.814, 23.328], [10.027, 4.517, 19.609], [6.658, 8.255, 23.385], [5.065, 0.511, 19.221], [6.664, 9.689, 21.858], [8.416, 0.598, 21.373], [1.466, 0.39, 19.084], [8.431, 5.632, 19.196], [6.657, 4.44, 21.854], [5.255, 9.304, 13.153], [10.156, 3.007, 23.382], [3.158, 0.564, 23.322], [8.41, 7.103, 22.956], [3.157, 3.005, 23.38], [4.624, 6.193, 18.812], [9.344, 7.402, 19.083], [1.41, 8.573, 21.558], [10.155, 5.815, 23.324], [3.161, 9.689, 21.855], [6.308, 0.671, 14.484], [2.833, 8.943, 16.054], [2.63, 8.842, 14.166], [7.65, 9.957, 12.916], [3.13, 4.332, 19.805], [2.18, 2.49, 15.284], [6.166, 4.117, 15.424], [3.99, 1.141, 12.852], [9.493, 4.127, 15.701], [0.851, 4.814, 14.094], [5.033, 2.682, 15.797], [1.869, 0.873, 13.763], [1.559, 6.579, 18.732], [2.061, 10.424, 17.106], [8.735, 1.872, 19.402], [7.465, 8.29, 14.399], [5.687, 7.701, 14.072], [8.048, 7.309, 15.843]]}, "run_times": ["melt and quench of 2 cells with the learned potential PET-MAD, 64 runs (162 atoms): 1,758 to 5,861 s each on 4 vCPUs (AMD EPYC, Intel Xeon).", "r²SCAN relaxation, 127 runs (162 atoms): 90 to 885 s each on 16 vCPUs (AMD EPYC, Intel Xeon).", "HSE06 single point, 4 runs (162 atoms): 445 to 780 s each on 16 vCPUs (AMD EPYC, Intel Xeon)."]}